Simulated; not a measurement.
{"formula": "SrCuInS3", "space_group": "P2_1/m", "property": "electric field gradients and quadrupole couplings", "method": {"name": "r²SCAN", "program": "dft", "known_error": "In our tests on 74 crystals, 83 quadrupole couplings of various elements lay typically 10% from the measured ones, and within 25% four times in five, though small ones can be far off."}, "notes": ["The gradients are for atoms at rest. Vzz is the tensor's principal value of largest size. A coupling is the size of eQVzz/h, for the isotope's tabulated quadrupole moment Q (Stone, IAEA, INDC(NDS)-0833, 2021). A site's number counts its element's sites in the structure's order.", "Spin–orbit coupling is left out, which can move the gradients at and beside In. In our tests it moved some heavy elements' by next to nothing, and Bi's in Bi₂Se₃ by over half.", "The remaining notes are on the crystal's structure and ground state.", "r²SCAN puts Cu's and Ag's filled d levels too high, so such a compound's gap is typically 0.6 to 1.1 eV too narrow, and can close."], "caution": "Some of these results are doubtful; see the notes after them.", "structure": {"cell": {"a": 8.117, "b": 3.914, "c": 8.478, "beta": 104.28}, "sites": [["Sr", "2e", 0.1881, 0.25, 0.2435], ["Cu", "2e", 0.0696, 0.25, 0.5795], ["In", "2e", 0.667, 0.25, 0.1561], ["S", "2e", 0.1117, 0.25, 0.8631], ["S", "2e", 0.56, 0.25, 0.8422], ["S", "2e", 0.7754, 0.25, 0.4702]], "relaxed_in": "r²SCAN", "starting_structure": "a calculated one from the Open Quantum Materials Database"}, "values": {"sites": {"Sr": {"Vzz_1e21_V_per_m2": 1.88, "asymmetry": 0.98, "isotope": "87Sr", "quadrupole_coupling_size_MHz": 13.8, "highest_NQR_line_MHz": 2.12}, "Cu": {"Vzz_1e21_V_per_m2": 1.12, "asymmetry": 0.8, "Vzz_axis": "at 62° to its shortest bond (to S)", "isotope": "63Cu", "quadrupole_coupling_size_MHz": 5.95, "highest_NQR_line_MHz": 3.28}, "In": {"Vzz_1e21_V_per_m2": -6.97, "asymmetry": 0.24, "isotope": "115In", "quadrupole_coupling_size_MHz": 130, "highest_NQR_line_MHz": 21.6}, "S1": {"Vzz_1e21_V_per_m2": 2.19, "asymmetry": 0.8, "isotope": "33S", "quadrupole_coupling_size_MHz": 3.68, "highest_NQR_line_MHz": 2.03}, "S2": {"Vzz_1e21_V_per_m2": -2.32, "asymmetry": 0.53, "isotope": "33S", "quadrupole_coupling_size_MHz": 3.9, "highest_NQR_line_MHz": 2.04}, "S3": {"Vzz_1e21_V_per_m2": 4.26, "asymmetry": 0.12, "isotope": "33S", "quadrupole_coupling_size_MHz": 7.14, "highest_NQR_line_MHz": 3.58}}}, "ground_state": {"method": "r²SCAN", "program": "dft", "energy_above_hull_meV_per_atom": 48, "magnetic_order": "none"}, "notes_on_the_results": {"notes": ["By Löwdin's projections, Cu's d orbitals hold 9.80 electrons, and dxy + dx²−y² − (dxz + dyz)/2 − dz² is +0.01, with z along the axis of Vzz. These counts move charge from anions to cations, so they compare only between sites with like neighbours, and to about 0.03 electron. A positive imbalance makes Vzz more positive, but uneven p orbitals, which aren't counted, often outweigh it.", "Where the asymmetry is near 1, Vzz's sign and axis say little."]}, "run_times": {"this_property": ["r²SCAN single point with electric field gradients (12 atoms, 150 k-points): 22 s on 4 vCPUs (AMD EPYC).", "r²SCAN single point (12 atoms, 150 k-points): 27 s on 4 vCPUs (AMD EPYC).", "Together these used 3.3 vCPU-minutes."]}}